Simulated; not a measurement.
{"formula": "GaAl3P4", "space_group": "P-43m", "property": "point defect", "of": {"defect": "Al on Ga's site"}, "method": {"name": "r²SCAN supercell at one k-point, searched from several starting structures in PBEsol, corrected for its size, and set against HSE06's band edges, with the energies of the states that are stable or nearly so from a larger supercell of 96 atoms", "program": "VASP 6.6.1, with our DFT code for the band edges and the permittivity, and pydefect 0.10.1 for the correction", "known_error": "This sort of defect wasn't checked systematically, but donors' levels deeper than 0.1 eV were 0.4 eV from measured ones on average, and anion vacancies' 0.6 eV; formation energies were 0.5 eV off for Schottky and Frenkel pairs, nearly all in halides, and a like calculation of neutral oxygen vacancies was 0.8 eV off; those tests had no larger supercell."}, "notes": ["An electron that might trap itself beside it wasn't sought. Only the nearest neighbours are listed, so longer bonds may be left out.", "The remaining notes are on the crystal's structure and ground state.", "The gap in r²SCAN is typically 20 to 30% too narrow, by our tests."], "caution": "Some of these results are doubtful; see the notes after them.", "structure": {"cell": {"a": 5.474}, "sites": [["Ga", "1a", 0, 0, 0], ["Al", "3c", 0, 0.5, 0.5], ["P", "4e", 0.2502, 0.2502, 0.2502]], "relaxed_in": "r²SCAN", "starting_structure": "an ordered model of a disordered alloy, made by putting other elements into a structure from the Materials Project or the Crystallography Open Database and relaxing it with the learned potential PET-OMat"}, "values": {"host_band_gap_eV": 2.31, "stable_charges": [0], "transition_levels": [], "formation_energy_with_fermi_level_at_valence_band_top_eV": {"0": -0.03}, "formation_energy_with_fermi_level_in_mid_gap_eV": -0.03, "growth_for_these_energies": {"favours_the_defect": "most", "chemical_potentials_from_elements_at_0_K_eV": {"Al": -1.49, "Ga": -1.05}, "in_equilibrium_with": ["solid AlP from the Materials Project"]}}, "ground_state": {"method": "r²SCAN", "program": "our DFT code", "energy_above_hull_meV_per_atom": 3, "magnetic_order": "none"}, "notes_on_the_results": {"notes": ["Charges from +2 to −2 were calculated, in a supercell of 48 atoms whose images lie 9.5 Å apart. There, at one mean-value k-point, away from Γ, VASP relaxed 13 defect structures with PBEsol, and then, with r²SCAN, the best at each charge that the defect held. A relaxation stops, often at its first step in the second functional, once it is predicted to gain under 4 meV more in the first or 8 meV in the second, and that gain is counted. One that runs out of steps may have up to 50 meV left. The size correction (after Kumagai and Oba) uses a static permittivity of 10.0.", "Aligned by the mean electrostatic potential, HSE06's valence-band top lies 0.30 eV below r²SCAN's, and its conduction-band bottom 0.07 eV above r²SCAN's, whose gap is 1.94 eV with the supercell's settings. Unless it is said below, a deep level stays put while those edges move, so its depth changes by that edge's shift.", "With r²SCAN, VASP also relaxed the states that are stable or nearly so in a larger supercell, of 96 atoms whose images lie 13.4 Å apart, and corrected them likewise. That changed their energies by 0.00 eV at 0. The results include those changes, while the structures and any other state's energy are the first cell's. Counting from the valence-band top, the first cell alone gave no level in the gap.", "The defect is neutral at every Fermi level, with no level in the gap.", "At a charge of 0, it has 4 P at 2.37 Å, where Ga had 4 P at 2.37 Å.", "These energies put the crystal 3 meV per atom above its competing phases of other formulas, which is within the functional's error, so it is taken as level with them, which narrows the chemical potentials' range or fixes them.", "With the Fermi level at the valence-band top, the formation energy is 1.82 eV at a charge of +2. By these runs that charge is never stable, and in a larger cell the defect may not keep it.", "When neutral it costs about nothing, so it mixes freely with the host."]}, "run_times": {"this_property": ["Our DFT code, r²SCAN single point (8 atoms, 54 k-points): 3 s on 4 vCPUs (AMD EPYC 9R45).", "Our DFT code, HSE06 single point with band energies (8 atoms, 54 k-points, bands at 1 k-point): 11 s on 16 vCPUs (AMD EPYC).", "Our DFT code, r²SCAN single point with band energies (8 atoms, 108 k-points, bands at 4 k-points): 4 s on 4 vCPUs (AMD EPYC).", "Our DFT code, r²SCAN DFPT Γ-point phonons, permittivity and Born charges with their ground state (8 atoms, 5×5×5 k-mesh, 5×5×5 k-mesh for the density and further k-points of its own for the field's response): 39 s on 4 vCPUs (Intel Xeon 6975P-C).", "pydefect, finite-size charge corrections, 13 runs: 2 s each on 4 vCPUs (AMD EPYC), summing to 26 s.", "Its runs, timed or not, include those on the perfect crystal, and any on an element, but not those behind its hull of competing phases."]}}